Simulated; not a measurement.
{"formula": "Mg3(PO4)2", "space_group": "P2_1/c", "property": "infrared spectrum", "method": {"name": "r²SCAN, from the harmonic vibrations at Γ and the Born charges", "program": "dft", "known_error": "In our tests of r²SCAN on 200 measured infrared and Raman lines of 41 crystals, half of the frequencies were within 1.6% and nine in ten within 7%, soft ones worst, but no intensity was compared with a measurement."}, "notes": ["By symmetry, the optical modes are 18Ag + 18Bg, seen in Raman spectra alone; and 20Au + 19Bu, seen in infrared spectra alone.", "The lines are at their harmonic, transverse frequencies. Stability away from Γ wasn't calculated. Intensities are areas, averaged over directions and for a mole of the formula as it's written. A relative one has the largest as 100, and is null where symmetry forbids the line. Brackets give the direction of the field that is absorbed. Only the main shares of the kinetic energy are given. A line with no motion named may still stretch bonds.", "The remaining notes are on the crystal's structure and ground state.", "The gap in r²SCAN is typically 20 to 30% too narrow, by our tests."], "structure": {"cell": {"a": 5.085, "b": 8.208, "c": 8.847, "beta": 120.93}, "sites": [["Mg", "2a", 0, 0, 0], ["Mg", "4e", 0.0119, 0.1435, 0.6077], ["P", "4e", 0.3364, 0.6952, 0.3011], ["O", "4e", 0.1825, 0.6354, 0.7395], ["O", "4e", 0.1922, 0.5753, 0.145], ["O", "4e", 0.26, 0.6449, 0.4417], ["O", "4e", 0.3172, 0.1988, 0.1233]], "relaxed_in": "r²SCAN", "starting_structure": "a measured one from the Crystallography Open Database"}, "values": {"infrared_active_lines": 39, "strongest_line_cm-1": 1080, "its_intensity_km_per_mol": 1674, "total_intensity_km_per_mol": 7860, "highest_polar_longitudinal_frequency_cm-1": 1192, "lines": [{"frequency_cm-1": 107, "symmetry": "Au (∥ b)", "relative_intensity": 0, "raman_active": false, "kinetic_energy": "O 63%, Mg 22%"}, {"frequency_cm-1": 120, "symmetry": "Bg", "relative_intensity": null, "raman_active": true, "kinetic_energy": "O 55%, Mg 25%, P 20%", "motion": "shifts PO₄ groups"}, {"frequency_cm-1": 135, "symmetry": "Ag", "relative_intensity": null, "raman_active": true, "kinetic_energy": "O 52%, P 25%, Mg 22%", "motion": "shifts PO₄ groups"}, {"frequency_cm-1": 144, "symmetry": "Ag", "relative_intensity": null, "raman_active": true, "kinetic_energy": "O 54%, Mg 24%, P 22%", "motion": "shifts PO₄ groups"}, {"frequency_cm-1": 147, "symmetry": "Bu (⊥ b)", "relative_intensity": 0, "raman_active": false, "kinetic_energy": "O 63%, Mg 34%", "motion": "turns PO₄ groups"}, {"frequency_cm-1": 160, "symmetry": "Bu (⊥ b)", "relative_intensity": 0, "raman_active": false, "kinetic_energy": "O 84%, Mg 16%", "motion": "turns PO₄ groups"}, {"frequency_cm-1": 171, "symmetry": "Au (∥ b)", "relative_intensity": 0, "raman_active": false, "kinetic_energy": "Mg 49%, O 38%"}, {"frequency_cm-1": 175, "symmetry": "Ag", "relative_intensity": null, "raman_active": true, "kinetic_energy": "O 74%, P 16%"}, {"frequency_cm-1": 177, "symmetry": "Bg", "relative_intensity": null, "raman_active": true, "kinetic_energy": "O 80%", "motion": "turns PO₄ groups"}, {"frequency_cm-1": 180, "symmetry": "Ag", "relative_intensity": null, "raman_active": true, "kinetic_energy": "O 80%"}, {"frequency_cm-1": 193, "symmetry": "Bg", "relative_intensity": null, "raman_active": true, "kinetic_energy": "O 60%, Mg 28%"}, {"frequency_cm-1": 214, "symmetry": "Bu (⊥ b)", "relative_intensity": 1, "raman_active": false, "kinetic_energy": "O 67%, P 24%", "motion": "shifts PO₄ groups"}, {"frequency_cm-1": 217, "symmetry": "Au (∥ b)", "relative_intensity": 0, "raman_active": false, "kinetic_energy": "O 61%, P 24%, Mg 15%", "motion": "shifts PO₄ groups"}, {"frequency_cm-1": 226, "symmetry": "Ag", "relative_intensity": null, "raman_active": true, "kinetic_energy": "O 79%, Mg 18%", "motion": "turns PO₄ groups"}, {"frequency_cm-1": 231, "symmetry": "Au (∥ b)", "relative_intensity": 0, "raman_active": false, "kinetic_energy": "O 77%", "motion": "turns PO₄ groups"}, {"frequency_cm-1": 243, "symmetry": "Au (∥ b)", "relative_intensity": 1, "raman_active": false, "kinetic_energy": "Mg 73%, O 27%", "motion": "stretches Mg–O"}, {"frequency_cm-1": 248, "symmetry": "Bg", "relative_intensity": null, "raman_active": true, "kinetic_energy": "O 77%, P 22%", "motion": "shifts PO₄ groups"}, {"frequency_cm-1": 250, "symmetry": "Bg", "relative_intensity": null, "raman_active": true, "kinetic_energy": "O 60%, Mg 24%, P 16%"}, {"frequency_cm-1": 257, "symmetry": "Bu (⊥ b)", "relative_intensity": 4, "raman_active": false, "kinetic_energy": "Mg 76%, O 23%", "motion": "stretches Mg–O"}, {"frequency_cm-1": 272, "symmetry": "Bg", "relative_intensity": null, "raman_active": true, "kinetic_energy": "O 72%, Mg 19%"}, {"frequency_cm-1": 278, "symmetry": "Bu (⊥ b)", "relative_intensity": 9, "raman_active": false, "kinetic_energy": "Mg 78%, O 18%", "motion": "stretches Mg–O"}, {"frequency_cm-1": 280, "symmetry": "Ag", "relative_intensity": null, "raman_active": true, "kinetic_energy": "O 79%, Mg 18%", "motion": "turns PO₄ groups"}, {"frequency_cm-1": 282, "symmetry": "Au (∥ b)", "relative_intensity": 3, "raman_active": false, "kinetic_energy": "O 66%, Mg 27%"}, {"frequency_cm-1": 295, "symmetry": "Au (∥ b)", "relative_intensity": 4, "raman_active": false, "kinetic_energy": "Mg 68%, O 31%", "motion": "stretches Mg–O"}, {"frequency_cm-1": 300, "symmetry": "Bu (⊥ b)", "relative_intensity": 10, "raman_active": false, "kinetic_energy": "O 54%, Mg 38%"}, {"frequency_cm-1": 312, "symmetry": "Au (∥ b)", "relative_intensity": 6, "raman_active": false, "kinetic_energy": "Mg 54%, O 45%", "motion": "stretches Mg–O"}, {"frequency_cm-1": 323, "symmetry": "Ag", "relative_intensity": null, "raman_active": true, "kinetic_energy": "O 58%, Mg 39%"}, {"frequency_cm-1": 332, "symmetry": "Bu (⊥ b)", "relative_intensity": 23, "raman_active": false, "kinetic_energy": "Mg 48%, O 48%"}, {"frequency_cm-1": 354, "symmetry": "Au (∥ b)", "relative_intensity": 1, "raman_active": false, "kinetic_energy": "Mg 61%, O 38%", "motion": "stretches Mg–O"}, {"frequency_cm-1": 355, "symmetry": "Bg", "relative_intensity": null, "raman_active": true, "kinetic_energy": "O 72%, Mg 27%", "motion": "stretches Mg–O"}, {"frequency_cm-1": 358, "symmetry": "Bg", "relative_intensity": null, "raman_active": true, "kinetic_energy": "O 45%, Mg 41%"}, {"frequency_cm-1": 360, "symmetry": "Bu (⊥ b)", "relative_intensity": 3, "raman_active": false, "kinetic_energy": "O 58%, Mg 42%", "motion": "stretches Mg–O"}, {"frequency_cm-1": 366, "symmetry": "Ag", "relative_intensity": null, "raman_active": true, "kinetic_energy": "Mg 55%, O 36%"}, {"frequency_cm-1": 387, "symmetry": "Au (∥ b)", "relative_intensity": 1, "raman_active": false, "kinetic_energy": "Mg 53%, O 45%"}, {"frequency_cm-1": 388, "symmetry": "Bu (⊥ b)", "relative_intensity": 24, "raman_active": false, "kinetic_energy": "Mg 73%, O 23%", "motion": "stretches Mg–O"}, {"frequency_cm-1": 399, "symmetry": "Au (∥ b)", "relative_intensity": 20, "raman_active": false, "kinetic_energy": "Mg 66%, O 25%", "motion": "stretches Mg–O"}, {"frequency_cm-1": 418, "symmetry": "Bu (⊥ b)", "relative_intensity": 15, "raman_active": false, "kinetic_energy": "Mg 57%, O 42%", "motion": "stretches Mg–O"}, {"frequency_cm-1": 423, "symmetry": "Ag", "relative_intensity": null, "raman_active": true, "kinetic_energy": "Mg 48%, O 47%"}, {"frequency_cm-1": 425, "symmetry": "Bg", "relative_intensity": null, "raman_active": true, "kinetic_energy": "Mg 63%, O 34%"}, {"frequency_cm-1": 471, "symmetry": "Bg", "relative_intensity": null, "raman_active": true, "kinetic_energy": "O 64%, Mg 30%", "motion": "bends PO₄ groups"}, {"frequency_cm-1": 477, "symmetry": "Ag", "relative_intensity": null, "raman_active": true, "kinetic_energy": "O 83%, Mg 15%", "motion": "bends PO₄ groups"}, {"frequency_cm-1": 478, "symmetry": "Au (∥ b)", "relative_intensity": 0, "raman_active": false, "kinetic_energy": "O 80%", "motion": "bends PO₄ groups"}, {"frequency_cm-1": 479, "symmetry": "Bu (⊥ b)", "relative_intensity": 8, "raman_active": false, "kinetic_energy": "O 70%, Mg 23%", "motion": "bends PO₄ groups"}, {"frequency_cm-1": 496, "symmetry": "Ag", "relative_intensity": null, "raman_active": true, "kinetic_energy": "O 73%, Mg 25%", "motion": "bends PO₄ groups"}, {"frequency_cm-1": 506, "symmetry": "Bg", "relative_intensity": null, "raman_active": true, "kinetic_energy": "O 82%, Mg 16%", "motion": "bends PO₄ groups"}, {"frequency_cm-1": 515, "symmetry": "Au (∥ b)", "relative_intensity": 0, "raman_active": false, "kinetic_energy": "O 74%, Mg 23%", "motion": "bends PO₄ groups"}, {"frequency_cm-1": 525, "symmetry": "Bu (⊥ b)", "relative_intensity": 0, "raman_active": false, "kinetic_energy": "O 71%, Mg 27%", "motion": "bends PO₄ groups"}, {"frequency_cm-1": 571, "symmetry": "Bu (⊥ b)", "relative_intensity": 3, "raman_active": false, "kinetic_energy": "O 63%, P 31%", "motion": "bends PO₄ groups"}, {"frequency_cm-1": 572, "symmetry": "Ag", "relative_intensity": null, "raman_active": true, "kinetic_energy": "O 63%, P 31%", "motion": "bends PO₄ groups"}, {"frequency_cm-1": 576, "symmetry": "Bg", "relative_intensity": null, "raman_active": true, "kinetic_energy": "O 68%, P 25%", "motion": "bends PO₄ groups"}, {"frequency_cm-1": 582, "symmetry": "Au (∥ b)", "relative_intensity": 11, "raman_active": false, "kinetic_energy": "O 68%, P 22%", "motion": "bends PO₄ groups"}, {"frequency_cm-1": 617, "symmetry": "Au (∥ b)", "relative_intensity": 12, "raman_active": false, "kinetic_energy": "O 69%, P 20%", "motion": "bends PO₄ groups"}, {"frequency_cm-1": 618, "symmetry": "Ag", "relative_intensity": null, "raman_active": true, "kinetic_energy": "O 77%, P 17%", "motion": "bends PO₄ groups"}, {"frequency_cm-1": 620, "symmetry": "Bu (⊥ b)", "relative_intensity": 25, "raman_active": false, "kinetic_energy": "O 72%, P 21%", "motion": "bends PO₄ groups"}, {"frequency_cm-1": 621, "symmetry": "Bg", "relative_intensity": null, "raman_active": true, "kinetic_energy": "O 84%", "motion": "bends PO₄ groups"}, {"frequency_cm-1": 636, "symmetry": "Ag", "relative_intensity": null, "raman_active": true, "kinetic_energy": "O 65%, P 30%", "motion": "bends PO₄ groups"}, {"frequency_cm-1": 644, "symmetry": "Bu (⊥ b)", "relative_intensity": 1, "raman_active": false, "kinetic_energy": "O 73%, P 18%", "motion": "bends PO₄ groups"}, {"frequency_cm-1": 652, "symmetry": "Bg", "relative_intensity": null, "raman_active": true, "kinetic_energy": "O 74%, P 21%", "motion": "bends PO₄ groups"}, {"frequency_cm-1": 663, "symmetry": "Au (∥ b)", "relative_intensity": 0, "raman_active": false, "kinetic_energy": "O 70%, P 19%", "motion": "bends PO₄ groups"}, {"frequency_cm-1": 971, "symmetry": "Au (∥ b)", "relative_intensity": 17, "raman_active": false, "kinetic_energy": "O 87%", "motion": "stretches P–O"}, {"frequency_cm-1": 975, "symmetry": "Ag", "relative_intensity": null, "raman_active": true, "kinetic_energy": "O 82%, P 18%", "motion": "stretches P–O"}, {"frequency_cm-1": 985, "symmetry": "Bu (⊥ b)", "relative_intensity": 7, "raman_active": false, "kinetic_energy": "O 91%", "motion": "stretches P–O"}, {"frequency_cm-1": 989, "symmetry": "Bg", "relative_intensity": null, "raman_active": true, "kinetic_energy": "O 95%", "motion": "stretches P–O symmetrically"}, {"frequency_cm-1": 1020, "symmetry": "Ag", "relative_intensity": null, "raman_active": true, "kinetic_energy": "O 74%, P 26%", "motion": "stretches P–O"}, {"frequency_cm-1": 1022, "symmetry": "Au (∥ b)", "relative_intensity": 70, "raman_active": false, "kinetic_energy": "O 66%, P 33%", "motion": "stretches P–O antisymmetrically"}, {"frequency_cm-1": 1031, "symmetry": "Bu (⊥ b)", "relative_intensity": 32, "raman_active": false, "kinetic_energy": "O 66%, P 34%", "motion": "stretches P–O antisymmetrically"}, {"frequency_cm-1": 1057, "symmetry": "Bu (⊥ b)", "relative_intensity": 54, "raman_active": false, "kinetic_energy": "O 59%, P 41%", "motion": "stretches P–O antisymmetrically"}, {"frequency_cm-1": 1069, "symmetry": "Ag", "relative_intensity": null, "raman_active": true, "kinetic_energy": "O 60%, P 40%", "motion": "stretches P–O antisymmetrically"}, {"frequency_cm-1": 1074, "symmetry": "Au (∥ b)", "relative_intensity": 0, "raman_active": false, "kinetic_energy": "O 60%, P 39%", "motion": "stretches P–O antisymmetrically"}, {"frequency_cm-1": 1075, "symmetry": "Bg", "relative_intensity": null, "raman_active": true, "kinetic_energy": "O 57%, P 43%", "motion": "stretches P–O antisymmetrically"}, {"frequency_cm-1": 1080, "symmetry": "Bu (⊥ b)", "relative_intensity": 100, "raman_active": false, "kinetic_energy": "O 59%, P 41%", "motion": "stretches P–O antisymmetrically"}, {"frequency_cm-1": 1089, "symmetry": "Au (∥ b)", "relative_intensity": 0, "raman_active": false, "kinetic_energy": "O 58%, P 41%", "motion": "stretches P–O antisymmetrically"}, {"frequency_cm-1": 1090, "symmetry": "Ag", "relative_intensity": null, "raman_active": true, "kinetic_energy": "O 64%, P 36%", "motion": "stretches P–O antisymmetrically"}, {"frequency_cm-1": 1109, "symmetry": "Bg", "relative_intensity": null, "raman_active": true, "kinetic_energy": "O 60%, P 40%", "motion": "stretches P–O antisymmetrically"}, {"frequency_cm-1": 1146, "symmetry": "Bg", "relative_intensity": null, "raman_active": true, "kinetic_energy": "O 61%, P 38%", "motion": "stretches P–O antisymmetrically"}]}, "ground_state": {"method": "r²SCAN", "program": "dft", "energy_above_hull_meV_per_atom": 0, "magnetic_order": "none"}, "notes_on_the_results": {"notes": ["The Born charges, as means over directions and each element's atoms, are 2.07 for Mg, 3.30 for P and −1.60 for O."]}, "run_times": {"this_property": ["r²SCAN DFPT Γ-point phonons, permittivity and Born charges with their ground state (26 atoms, 36 k-points, 36-point k-mesh for the density and further k-points of its own for the field's response): 52 s on 16 vCPUs (AMD EPYC)."]}}